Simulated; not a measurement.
{"formula": "NbRh3", "space_group": "Pm-3m", "property": "relaxed structure and ground state", "method": {"name": "optB88-vdW", "program": "VASP 6.6.1", "in_general": "The crystal is relaxed with density functional theory in VASP, a plane-wave PAW code, using optB88-vdW, a nonlocal van der Waals functional, with spin. DFT starts from a learned potential's guess (PET-MAD or PET-OMat) where that lies near the starting structure, and from the starting structure too where the guess goes far. A few collinear magnetic orders are tried wherever a moment survives, and the relaxation keeps the starting symmetry unless such an order lowers it. All this is at 0 K, for perfectly ordered crystals, without zero-point energy, spin–orbit coupling or a Hubbard U. VASP gives the energies, forces and stresses, and our own optimiser moves the atoms and the cell, with the stress corrected for the finite cutoff."}, "values": {"volume_Å3_per_atom": 14.75, "density_g_per_cm3": 11.31, "formation_energy_eV_per_atom": -0.538, "band_gap_eV": 0.0, "magnetic_order": "none"}, "structure": {"cell": {"a": 3.893}, "sites": [["Nb", "1a", 0, 0, 0], ["Rh", "3c", 0, 0.5, 0.5]], "relaxed_in": "optB88-vdW", "starting_structure": "a measured one from the Crystallography Open Database", "before_relaxation": {"space_group": "Pm-3m", "cell": {"a": 3.857}, "sites": [["Nb", "1a", 0, 0, 0], ["Rh", "3c", 0, 0.5, 0.5]]}}, "measured": ["Measured at an unlisted temperature: a = 3.857 Å (Transactions of the Metallurgical Society of AIME 230, 1250, 1964; COD 1539040). The relaxed volume is 2.8% larger."], "notes_on_the_results": {"notes": ["Relaxed NbRh₃: space group Pm-3m, 4 atoms in the primitive cell, 14.75 Å³ per atom, 11.31 g/cm³", "Neighbours: Nb has 12 Rh at 2.75 Å [cuboctahedron]. Rh has 4 Nb at 2.75 Å and 8 Rh at 2.75 Å [cuboctahedron]. The shortest Nb–Nb distance is 3.89 Å.", "Formation energy: −0.538 eV per atom, from bcc Nb (space group Im-3m) and fcc Rh (space group Fm-3m).", "Magnetism: no moments. No lower state came from starting with parallel spins.", "Band gap (optB88-vdW): none, so it is a metal. The density of states at the Fermi level, averaged over about 0.1 eV, is 0.57 per eV per atom."]}, "run_times": {"this_calculation": ["VASP, optB88-vdW single point, 3 runs (4 atoms, light settings): from 10 s (500 k-points) to 40 s (500 k-points, spin-polarised) on 16 vCPUs (AMD EPYC), summing to 66 s.", "The learned potential PET-OMat, finite-difference Hessian to precondition DFT's relaxation, 2 runs (4 atoms): 8 to 11 s each on 4 vCPUs (AMD EPYC).", "VASP, optB88-vdW relaxation, 2 runs (4 atoms, 3 steps): 49 s (500 k-points) and 1.7 min (2,048 k-points) on 16 vCPUs (Intel Xeon).", "VASP, optB88-vdW single point with band energies (4 atoms, 686 k-points, bands at 85 k-points): 42 s on 16 vCPUs (AMD EPYC).", "Together these used 71 vCPU-minutes."]}}